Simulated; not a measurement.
{"formula": "Sr2CoWO6", "space_group": "C2/m", "property": "effective masses", "method": {"name": "r²SCAN+U without spin–orbit coupling or phonons, as the bare bands' conductivity masses, averaged over each edge's carriers at 300 K", "program": "The DFT code and BoltzTraP2 26.3.1"}, "notes": ["A carrier's mass is the harmonic mean over directions.", "The distance to the next band is the least at one k-point, among the states within 0.1 eV of the edge.", "Spin–orbit coupling on its heavy atoms can change the masses markedly.", "The moments are held in their order, which a real crystal may have lost at 300 K. Another order, even of nearly the same energy, can halve or double a heavy mass.", "Values are capped at 50 mₑ. A heavier mass is only rough, and the interpolation's noise can make it far too light.", "These masses can depend strongly on the U, and with the same U two codes differed by a quarter in one of our tests. Real carriers in such a crystal may hop as small polarons, which are left out.", "The remaining notes are on the crystal's structure and ground state.", "A measured crystal that otherwise matches it is reported with a distortion to a lower symmetry, which the calculated one lacks.", "In our tests on oxides, the gap in r²SCAN with a U missed measured ones by 0.5 eV on average, and was about as often too wide as too narrow.", "r²SCAN+U can choose the wrong magnetic order, or give one to a crystal that really has none."], "caution": "Some of these results are doubtful; see the notes after them.", "values": {"electron_mass_mₑ": 1.9, "electron_masses_by_direction_mₑ": {"along b": 0.98, "along a": 1.9, "normal to the ab plane": "over 50"}, "electron_density_of_states_mass_mₑ": 3.1, "effective_density_of_conduction_states_at_300_K_per_cm3": 1.4e+20, "distance_to_the_next_conduction_band_of_its_spin_eV": 0.47, "hole_mass_mₑ": 4.9, "hole_masses_by_direction_mₑ": {"at 8° from a": 3.1, "along b": 4.1, "at 8° from the normal to the ab plane": 22}, "hole_density_of_states_mass_mₑ": 8.2, "effective_density_of_valence_states_at_300_K_per_cm3": 5.8e+20, "distance_to_the_next_valence_band_of_its_spin_eV": 0.05}, "structure": {"cell": {"a": 9.719, "b": 5.596, "c": 5.647, "beta": 125.54}, "sites": [["Sr", "4i", 0.2512, 0, 0.7467], ["Co", "2a", 0, 0, 0], ["W", "2d", 0, 0.5, 0.5], ["O", "4i", 0.2608, 0, 0.2042], ["O", "8j", 0.03, 0.2595, 0.2917]], "relaxed_in": "r²SCAN+U (U = 2.3 eV on Co and 3 eV on W)", "starting_structure": "a calculated one from the Materials Project"}, "ground_state": {"method": "r²SCAN+U", "program": "dft", "energy_above_hull_meV_per_atom": 0, "magnetic_order": "antiferromagnetic"}, "notes_on_the_results": {"notes": ["Electrons: 0.98 mₑ along b, 1.89 along a and 260 normal to the ab plane, with a harmonic mean of 1.93. Their density-of-states mass, with all bands and valleys, is 3.10 mₑ. At the edge's own wavevector, the next band of its spin lies 0.55 eV higher. Among the states within 0.1 eV of the edge, that vertical distance falls to about 0.47 eV.", "The magnetic cell is twice as large as the crystal's primitive cell. That folds the bands, so the next band can be the same one, brought from another wavevector."], "on_the_method": {"known_error": "We have no test on magnets or on bands as narrow as its holes', whose masses depend strongly on the functional and the U, and whose real carriers often hop as small polarons."}}, "run_times": {"this_property": ["r²SCAN+U single point with band energies, 6 runs (20 atoms, 192 k-points, spin-polarised): from 22 s (bands at 1 k-point) to 74 s (bands at 320 k-points) on 16 vCPUs (AMD EPYC), summing to 4.9 min.", "BoltzTraP2, band interpolation and Boltzmann transport (20 atoms, 8 bands, 563 irreducible k-points): 8 s on 4 vCPUs (AMD EPYC).", "Together these used 79 vCPU-minutes."]}}